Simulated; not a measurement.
{"subject": "A step of wet etching: the Si–H bond of SiH₃–H, attacked in water by H₂O₂, as an oxidant, with 3 further water molecules", "context": "The molecule can be a dissolved product of etching. The etchant is met in peroxide baths. Clusters and etchants are crossed systematically, so this needn't be a workable etch, and one step's rate isn't a film's etch rate.", "cluster_smiles": "[SiH3:1][H:2]", "etchant_smiles": "[OH:3][OH:4]", "numbered_atoms": "1 is the centre, 2 leaves it, and 3 or an atom like it attacks, and parts from 4. Protons on N, O, S and halogens are free to move, so the names are of the starting forms.", "total_charge": 0, "method": {"search": "A learned potential (OrbMol-v2), with a correction for the solvent that we fitted to DFT, searched at random for the complexes, intermediates and saddles, with protons passing directly or by way of the other molecules. It kept only paths on which the named etchant breaks the named bond, though a water may bind the centre too, and which leave the cluster's other bonds whole. So an attack by another of the molecules, on another bond or on a capping group may be faster. Most of that search ran on a quicker network that we taught to copy the potential, which then refined the lowest. All structures are closed shells, so no path by way of radicals, or of the solid's own electrons and holes, was searched.", "structures_and_vibrations": "B3LYP-D4 in PySCF, in a C-PCM continuum of water with SMD's radii (but at least 2 Å for metals), then converged the lowest candidates, followed each saddle downhill to both its ends by relaxations in short steps, and gave the vibrations, by differences of its forces. Its basis is def2-SVP on H to F, and def2-TZVP on heavier atoms without the main groups' f functions, with diffuse functions on N, chalcogens and halogens. Every structure, vibration and energy here is from DFT or beyond. ", "energies": "Final energies are single points by PySCF, in the def2-TZVPD basis with density fitting, in SMD's continuum of water at 25 °C, with SMD18's radii for Br and I and at least 2 Å for each metal. Elements past Kr have def2's scalar-relativistic core potentials, and there is no other relativity, no spin–orbit coupling and no counterpoise correction. The second continuum is C-PCM, with 1.2 times the van der Waals radii (1.32 Å for H, and at least 2.4 Å for metals) and no surface tensions. The values in a vacuum are on the same structures. There most ions with two or more negative charges don't bind their last electrons, which only the basis holds in. CCSD(T) is a composite estimate of its basis limit in a vacuum, with ωB97M-V's solvation energy added: Hartree–Fock in quadruple zeta, MP2's correlation extrapolated from triple and quadruple zeta (both by PySCF), and Psi4's DLPNO-CCSD(T) less its local MP2 in triple zeta, with its normal cut-offs, but for a tight one on pairs and looser ones on triples. The bases are jun-cc-pV(n+d)Z for H, B to F and Al to Cl, cc-pwCVnZ for the d block, and aug-cc-pwCVnZ less its highest diffuse shell for the heavier p block, with core potentials from Cu on. The d block's outer cores and the heavier p block's d shells are correlated, and other cores are frozen. On 14 small reactions of ours, the local approximation was 0.014 eV (0.6% of their mean size) from canonical CCSD(T) on average, and at most 0.04 eV (3%), and bound every complex a little too weakly.", "charges_and_bond_orders": "Charges, Wiberg's bond orders (both in intrinsic atomic orbitals) and frontier levels are ωB97M-V's in SMD. Atoms are numbered by their lines in that point's own structure, and angles are in degrees.", "free_energies": "A free energy adds to each method's energy the zero-point and thermal terms of a rigid rotor and harmonic oscillator, with Grimme's free-rotor entropy for soft modes, at 1 mol/L. Each state is the lowest arrangement that was found for it, with no symmetry number or entropy of conformers, so values are for one bond. Changes of conformer and of hydrogen bonds, the moves of protons away from an intermediate's centre or within the reactants' and products' complexes, and a metal's uptake of water are all taken to be fast.", "barriers_and_rates": "The barrier is the largest rise in free energy along the path, from the separate reactants, their complex, or any intermediate that is reached before that rise's top. B3LYP-D4, with estimated thermal terms, judges which minima off the path are so reached. But where such a minimum seemed deep enough to raise the barrier, and its way in lay within about 30 kJ/mol of that top, ωB97M-V at 25 °C settles it for all methods. Every method's barrier is along the path that is lowest by ωB97M-V, which needn't be its own lowest. Rates are Eyring's, with no tunnelling or recrossing. The continuum is that of pure water at 25 °C at every temperature, which is a rough stand-in for a hot or concentrated bath, and its own entropy is counted in the energy. Bringing molecules together costs a gas's entropy here, so a barrier from the separate reactants probably grows too fast with temperature, by roughly 15 kJ/mol in 100 K, and these rates give no reliable activation energy."}, "known_errors": "These calculations missed their check against measurements, in every method. On 31 measured rates of molecules in water, ωB97M-V's barriers are 13 kJ/mol (17%) off on average, which is over a hundredfold in rate. It orders 49 of 53 clearly different pairs of molecules' rates rightly, but its differences are about as far off as the measured ones are large. Against 19 etch rates of Si, Ge and their compounds, each taken as one site's barrier, it's 27 kJ/mol (30%) off, and orders only 16 of 21 clear pairs rightly, so it doesn't predict selectivities. Its 22 activation energies are 30 kJ/mol (51%) too low on average. No molecule tested an oxidation, fluoride's attack on Si, or any bond of Si or Ge but Si–O, and nothing tested HfO₂, ZrO₂, a low-k film or any III–V compound but AlN. For Si–Si and Si–H bonds, ωB97M-V's barriers are 4 kJ/mol (5%) off on average against five etch rates of silicon, in baths with no oxidant. In our oxidations by peroxides, ωB97M-V is on average 14 kJ/mol (about 12% of the barrier) above CCSD(T) at 100 highest saddles whose O–O is over 1.7 Å, by up to 49, but on average level with it at 292 shorter ones. So a barrier with a long O–O is probably too high, and its choice between two mechanisms with unlike O–O lengths is unreliable. The products' complex is the lowest oxidised form that was found, which may lie further steps beyond the last saddle. In our own tests, three new searches in place of the one, with an earlier and less thorough way of following them up, moved 102 barriers by 4 kJ/mol (6%) on average, 13 of them by over 10, and by at most 26. Converging and vibrating the structures again in a triple-zeta basis on every atom moved 21 smaller cases' barriers by 1.2 kJ/mol (1.4%) on average, and by at most 4. The forces leave out the grid's response. Adding it, on a finer grid, moved 34 structures' free energies by 0.3 kJ/mol on average (0.4% of a typical barrier), and by at most 3.", "separate_reactants": {"about": "The zero of every level is the cluster alone at 1 mol/L, and the etchant together with its waters at 1 mol/L, each in the continuum.", "cluster": {"centre": "Si1", "centre's_charge": 0.59, "centre's_neighbours": [{"atoms": "Si1–H2", "group": "H, which leaves", "length_ang": 1.484, "bond_order": 0.97, "charge": -0.15}, {"atoms": "Si1–H3", "group": "H", "length_ang": 1.484, "bond_order": 0.97, "charge": -0.15, "angle_from_the_leaving_atom": 109}, {"atoms": "Si1–H4", "group": "H", "length_ang": 1.484, "bond_order": 0.97, "charge": -0.15, "angle_from_the_leaving_atom": 109}, {"atoms": "Si1–H5", "group": "H", "length_ang": 1.484, "bond_order": 0.97, "charge": -0.15, "angle_from_the_leaving_atom": 109}], "highest_filled_eV": -12.002, "lowest_empty_eV": 1.336}, "etchant_with_its_waters": {"molecules": "H₂O₂ + 3 H₂O", "highest_filled_eV": -10.452}}, "mechanism": "oxidation in one step", "lowest_path_found": [{"point": "the reactants' complex", "molecules": "H₂O₂ + SiH₄ + 3 H₂O", "free_energy_at_25_C_kJ_per_mol": {"ωB97M-V": 24.6, "PBE0-D3(BJ)": 23.6, "r²SCAN-D4": 24.4, "LC-ωPBE-D3(BJ)": 24.6, "CCSD(T)": 26.0, "ωB97M-V in C-PCM": 28.8}, "energy_without_thermal_terms_by_ωB97M-V_kJ_per_mol": -10.9, "centre": "Si1", "centre's_charge": 0.58, "centre's_neighbours": [{"atoms": "Si1–H2", "group": "H, which leaves", "length_ang": 1.483, "bond_order": 0.96, "charge": -0.15}, {"atoms": "Si1–H8", "group": "H", "length_ang": 1.482, "bond_order": 0.97, "charge": -0.14, "angle_from_the_leaving_atom": 110}, {"atoms": "Si1–H9", "group": "H", "length_ang": 1.483, "bond_order": 0.96, "charge": -0.15, "angle_from_the_leaving_atom": 110}, {"atoms": "Si1–H10", "group": "H", "length_ang": 1.485, "bond_order": 0.96, "charge": -0.14, "angle_from_the_leaving_atom": 109}], "imaginary_modes_counted_as_real_per_cm": ["48i"]}, {"point": "saddle 1", "what": "Between the two ends of its descents, Si1–O3 forms, H2–O3 forms, Si1–H2 breaks and O3–O4 breaks.", "unstable_mode_per_cm": "663i", "that_mode_mostly_changes": ["H2–O3", "O3–O4"], "free_energy_at_25_C_kJ_per_mol": {"ωB97M-V": 141.4, "PBE0-D3(BJ)": 127.7, "r²SCAN-D4": 99.3, "LC-ωPBE-D3(BJ)": 159.8, "CCSD(T)": 144.5, "ωB97M-V in C-PCM": 143.1}, "energy_without_thermal_terms_by_ωB97M-V_kJ_per_mol": 102.9, "centre": "Si1", "centre's_charge": 0.74, "centre's_neighbours": [{"atoms": "Si1–H2", "group": "H, which leaves", "length_ang": 1.559, "bond_order": 0.69, "charge": -0.14}, {"atoms": "Si1–O3", "group": "O(O)", "length_ang": 1.853, "bond_order": 0.41, "charge": -0.54, "hydrogen_bonds_accepted": 1, "angle_from_the_leaving_atom": 62}, {"atoms": "Si1–H8", "group": "H", "length_ang": 1.492, "bond_order": 0.91, "charge": -0.2, "angle_from_the_leaving_atom": 122}, {"atoms": "Si1–H9", "group": "H", "length_ang": 1.532, "bond_order": 0.82, "charge": -0.25, "angle_from_the_leaving_atom": 93}, {"atoms": "Si1–H10", "group": "H", "length_ang": 1.492, "bond_order": 0.91, "charge": -0.2, "angle_from_the_leaving_atom": 121}], "other_changing_bonds": [{"atoms": "H2–O3", "length_ang": 1.773, "bond_order": 0.18}, {"atoms": "O3–O4", "length_ang": 1.654, "bond_order": 0.73}], "other_imaginary_modes_counted_as_real_per_cm": ["18i"]}, {"point": "the products' complex", "molecules": "SiH₄O + 4 H₂O", "free_energy_at_25_C_kJ_per_mol": {"ωB97M-V": -400.9, "PBE0-D3(BJ)": -400.1, "r²SCAN-D4": -400.8, "LC-ωPBE-D3(BJ)": -401.7, "CCSD(T)": -410.5, "ωB97M-V in C-PCM": -405.5}, "energy_without_thermal_terms_by_ωB97M-V_kJ_per_mol": -444.5, "centre": "Si1", "centre's_charge": 1.04, "centre's_neighbours": [{"atoms": "Si1–H2", "group": "H(O), which leaves", "length_ang": 2.32, "bond_order": 0, "charge": 0.39}, {"atoms": "Si1–O4", "group": "OH", "length_ang": 1.654, "bond_order": 0.76, "charge": -0.91, "hydrogen_bonds_accepted": 1}, {"atoms": "Si1–H8", "group": "H", "length_ang": 1.485, "bond_order": 0.9, "charge": -0.19}, {"atoms": "Si1–H9", "group": "H", "length_ang": 1.485, "bond_order": 0.91, "charge": -0.19}, {"atoms": "Si1–H10", "group": "H", "length_ang": 1.481, "bond_order": 0.93, "charge": -0.17}], "imaginary_modes_counted_as_real_per_cm": ["27i", "8i"]}], "barrier": {"at_25_C_kJ_per_mol": {"ωB97M-V": 141.4, "PBE0-D3(BJ)": 127.7, "r²SCAN-D4": 99.3, "LC-ωPBE-D3(BJ)": 159.8, "CCSD(T)": 144.5, "ωB97M-V in C-PCM": 143.1}, "range_over_the_methods_kJ_per_mol": 60.5, "that_range_as_percent_of_ωB97M-V's_barrier": 43, "by_ωB97M-V_it_runs": "from the separate reactants to saddle 1", "its_parts_by_ωB97M-V_kJ_per_mol": {"energy_in_a_vacuum": 79.5, "the_continuum": 23.3, "zero_point_energy": 0.1, "thermal_enthalpy": -0.9, "minus_T_times_entropy": 39.4}, "the_same_rise_by_the_structures'_B3LYP-D4_kJ_per_mol": 135.8}, "rates": [{"celsius": 25, "barrier_by_ωB97M-V_kJ_per_mol": 141.4, "log10_of_the_rate_per_second_with_1_mol_per_L_of_etchant": {"ωB97M-V": -12.0, "PBE0-D3(BJ)": -9.6, "r²SCAN-D4": -4.6, "LC-ωPBE-D3(BJ)": -15.2, "CCSD(T)": -12.5, "ωB97M-V in C-PCM": -12.3}, "log10_of_the_dilute_rate_constant_from_the_separate_reactants_by_ωB97M-V_L_per_mol_s": -12.0}, {"celsius": 80, "barrier_by_ωB97M-V_kJ_per_mol": 149.3, "log10_of_the_rate_per_second_with_1_mol_per_L_of_etchant": {"ωB97M-V": -9.2, "PBE0-D3(BJ)": -7.2, "r²SCAN-D4": -3.0, "LC-ωPBE-D3(BJ)": -11.9, "CCSD(T)": -9.7, "ωB97M-V in C-PCM": -9.5}}], "net_reaction": {"about": "That bond's reaction with the neutral reagent, between separate molecules in the continuum with no explicit water, each at 1 mol/L but for water, which is pure. The path's own products may differ from these, as by taking up water. Against eight measured equilibria, ωB97M-V's net reactions are 28 kJ/mol (109%) too favourable for the four in which HF replaces a borate's OH, and 6 (47%) off on average for the rest.", "smiles": "OO + [SiH4] >> O + O[SiH3]", "free_energy_at_25_C_kJ_per_mol": {"ωB97M-V": -412.6, "PBE0-D3(BJ)": -406.2, "r²SCAN-D4": -408.1, "LC-ωPBE-D3(BJ)": -413.0, "CCSD(T)": -425.0, "ωB97M-V in C-PCM": -410.1}, "energy_without_thermal_terms_by_ωB97M-V_kJ_per_mol": -430.5}, "starts_in_the_search": 7279, "series": ["Si–H, with H or SiH₃ on the centre, in which what changes is the number of SiH₃ groups on the centre", "Si–H, with H or GeH₃ on the centre, in which what changes is the number of GeH₃ groups on the centre", "Si–H, with H or OH on the centre, in which what changes is the number of OH groups on the centre", "Si–H, with H or F on the centre, in which what changes is the number of F groups on the centre", "Si–H, with H or NH₂ on the centre, in which what changes is the number of NH₂ groups on the centre", "Si–H, with H or CH₃ on the centre, in which what changes is the number of CH₃ groups on the centre", "SiH₃–H with each etchant"], "structures_ang": {"the separate cluster": ["Si 0.000 0.000 0.000", "H 0.096 1.354 0.601", "H 1.251 -0.303 -0.740", "H -0.196 -1.005 1.074", "H -1.151 -0.045 -0.936"], "the reactants' complex": ["Si 0.326 0.091 -2.558", "H 0.295 -1.197 -1.823", "O 2.076 0.007 0.956", "O 1.552 -0.661 2.124", "O -0.629 -1.875 0.978", "O -1.892 0.597 0.722", "O 0.394 2.093 0.786", "H 1.528 0.863 -2.164", "H -0.895 0.871 -2.243", "H 0.371 -0.181 -4.017", "H 1.503 0.824 0.899", "H 0.788 -1.171 1.753", "H -1.080 -2.569 1.485", "H -0.421 -2.280 0.120", "H -2.299 0.651 -0.156", "H -1.520 -0.313 0.774", "H 0.378 2.633 1.590", "H -0.476 1.617 0.774"], "saddle 1": ["Si -1.285 -1.917 -0.922", "H -0.071 -2.458 -0.105", "O 0.086 -0.739 -0.511", "O -0.013 0.832 -1.016", "O -0.801 1.964 1.165", "O 0.495 -0.185 2.199", "O 2.519 1.334 -1.281", "H -1.213 -1.685 -2.394", "H -1.986 -3.279 -0.934", "H -2.358 -1.114 -0.268", "H -1.765 1.929 1.274", "H -0.360 1.315 -0.179", "H -0.441 1.259 1.760", "H 3.035 0.789 -0.663", "H 0.034 -0.828 2.759", "H 0.396 -0.527 1.279", "H 2.754 2.250 -1.059", "H 0.975 1.059 -1.103"], "the products' complex": ["Si 1.938 -2.226 0.717", "H 0.624 -0.910 -0.670", "O -1.390 -0.380 1.750", "O 0.588 -1.429 0.190", "O 0.691 -0.034 -2.047", "O -0.234 2.436 -1.427", "O -1.856 2.113 0.740", "H 3.081 -1.294 0.893", "H 2.339 -3.289 -0.240", "H 1.583 -2.834 2.019", "H -2.158 -0.964 1.664", "H -0.687 -0.794 1.192", "H 0.114 -0.414 -2.726", "H 0.326 0.873 -1.868", "H -0.774 2.846 -2.121", "H -0.839 2.348 -0.645", "H -1.698 1.214 1.127", "H -1.648 2.736 1.453"]}, "run_times": ["search by a learned potential (OrbMol-v2) plus a model of solvation, 2 runs (13 to 18 atoms): 121 to 1,236 s each on 16 vCPUs (AMD EPYC).", "convergence of saddles, with the descents to their ends, by B3LYP-D4 in C-PCM water, in PySCF (18 atoms): 318 s on 4 vCPUs (AMD EPYC).", "relaxation of the lowest candidates by B3LYP-D4 in C-PCM water, in PySCF, 7 runs (3 to 18 atoms): 15 to 263 s each on 4 vCPUs (AMD EPYC, Intel Xeon).", "vibrations by B3LYP-D4 in C-PCM water, in PySCF, 3 runs (18 atoms): 146 to 171 s each on 16 vCPUs (AMD EPYC).", "search by a learned potential (OrbMol-v2) plus a model of solvation, 4 runs (3 to 6 atoms): 10 to 60 s each on 4 vCPUs (AMD EPYC).", "vibrations by B3LYP-D4 in C-PCM water, in PySCF, 5 runs (3 to 13 atoms): 7 to 184 s each on 4 vCPUs (AMD EPYC, Intel Xeon).", "def2-TZVPD single points in PySCF, in four functionals in SMD water, and in ωB97M-V also in C-PCM and a vacuum, 8 runs (3 to 18 atoms): 18 to 260 s each on 4 vCPUs (AMD EPYC, Intel Xeon)."]}